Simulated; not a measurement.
{"formula": "C4H8Br4Si", "space_group": "P-42_1c", "property": "electric field gradients and quadrupole couplings", "method": {"name": "r²SCAN+rVV10", "program": "dft", "known_error": "In our tests on 74 crystals, 83 quadrupole couplings of various elements lay typically 10% from the measured ones, and within 25% four times in five, though small ones can be far off."}, "notes": ["The gradients are for atoms at rest. Vzz is the tensor's principal value of largest size. A coupling is the size of eQVzz/h, for the isotope's tabulated quadrupole moment Q (Stone, IAEA, INDC(NDS)-0833, 2021). A site's number counts its element's sites in the structure's order.", "Our tests had no ²H. Where water or a CH₃, NH₃ or NH₄ group turns, a measured coupling is an average, and can be far smaller.", "The remaining notes are on the crystal's structure and ground state.", "In a crystal of molecules, the gap in r²SCAN+rVV10 was typically 35 to 45% narrower than by G₀W₀ in our tests."], "structure": {"cell": {"a": 8.61, "c": 6.714}, "sites": [["Si", "2a", 0, 0, 0], ["C", "8e", 0.0969, 0.1501, 0.1592], ["H", "8e", 0.0194, 0.2015, 0.2692], ["H", "8e", 0.1518, 0.2415, 0.0721], ["Br", "8e", 0.055, 0.733, 0.6876]], "relaxed_in": "r²SCAN+rVV10", "starting_structure": "a measured one from the Crystallography Open Database"}, "values": {"sites": {"Si": {"Vzz_1e21_V_per_m2": 0.42, "asymmetry": 0.0}, "C": {"Vzz_1e21_V_per_m2": 5.26, "asymmetry": 0.19}, "H1": {"Vzz_1e21_V_per_m2": 2.75, "asymmetry": 0.06, "isotope": "2H", "quadrupole_coupling_size_MHz": 0.19, "highest_NQR_line_MHz": 0.146}, "H2": {"Vzz_1e21_V_per_m2": 2.79, "asymmetry": 0.07, "isotope": "2H", "quadrupole_coupling_size_MHz": 0.193, "highest_NQR_line_MHz": 0.148}, "Br": {"Vzz_1e21_V_per_m2": 74.2, "asymmetry": 0.02, "Vzz_axis": "towards a neighbouring C", "isotope": "79Br", "quadrupole_coupling_size_MHz": 554, "highest_NQR_line_MHz": 277}}}, "ground_state": {"method": "r²SCAN+rVV10", "program": "dft", "energy_above_hull_meV_per_atom": 270, "magnetic_order": "none"}, "notes_on_the_results": {"notes": ["Among the atoms of Br, Vzz lies along 8 different directions.", "By Löwdin's projections, Br's p orbital along the axis of Vzz holds 1.22 electrons, and the two across it 1.96 each on average. These counts move charge from anions to cations, so they compare only between sites with like neighbours, and to about 0.03 electron. In our tests such counts followed large changes of a gradient, but not always those of about 10%."]}, "run_times": {"this_property": ["r²SCAN+rVV10 single point with electric field gradients (34 atoms, 72 k-points): 13 s on 16 vCPUs (Intel Xeon).", "r²SCAN+rVV10 single point (34 atoms, 72 k-points): 8 s on 16 vCPUs (AMD EPYC).", "Together these used 5.6 vCPU-minutes."]}}